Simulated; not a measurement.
{"formula": "ScAuGa", "space_group": "P-62m", "property": "plasma frequency and Fermi velocity", "method": {"name": "r²SCAN", "program": "The DFT code and BoltzTraP2 26.3.1", "known_error": "In our tests on 28 metals, its plasma frequencies missed the measured ones by 13% in the median and were mostly too high, most of all in the magnets Fe and FeSn, at 1.7 and 2.6 times the measured."}, "notes": ["BoltzTraP2 interpolated the bands from 294 irreducible k-points. The sums over the Fermi surface are at 300 K, without spin–orbit coupling. The plasma frequency is Drude's, unscreened. All electrons are taken to have one mean free path λ, which isn't calculated. Correlations that make electrons heavier are left out."], "caution": "Some of these results are doubtful; see the notes after them.", "values": {"plasma_frequency_eV": 3.2, "rms_fermi_velocity_1e5_m_per_s": 5.72, "resistivity_times_mean_free_path_1e-16_ohm_m2": 28.6, "lowest_plasma_frequency_eV": 0.76, "highest_plasma_frequency_eV": 5.44, "resistivity_times_mean_free_path_along_best_axis_1e-16_ohm_m2": 10.1, "resistivity_times_mean_free_path_along_worst_axis_1e-16_ohm_m2": 370}, "structure": {"cell": {"a": 7.295, "c": 3.554}, "sites": [["Sc", "3f", 0.393, 0, 0], ["Au", "1a", 0, 0, 0], ["Au", "2d", "1/3", "2/3", 0.5], ["Ga", "3g", 0.728, 0, 0.5]], "relaxed_in": "r²SCAN", "starting_structure": "a calculated one from the Open Quantum Materials Database"}, "ground_state": {"method": "r²SCAN", "program": "dft", "energy_above_hull_meV_per_atom": 10, "magnetic_order": "none"}, "notes_on_the_results": {"notes": ["The plasma frequency is 0.76 eV in the ab plane and 5.44 along c, with a root mean square of 3.20. On their own k-mesh, these sums have 0.22 states per eV and atom at the Fermi level.", "The resistivity times λ is 370 × 10⁻¹⁶ Ω m² in the ab plane and 10.1 along c, with a harmonic mean of 28.6.", "Its free electrons move almost only along one direction. Such a metal often opens a gap by a Peierls distortion, which needs a larger cell or less symmetry than the relaxation allows.", "The remaining notes are on the crystal's structure and ground state.", "The crystal lies 10 meV per atom above another structure of this formula, one built by analogy with a form of ScCuGa, in space group Imm2."]}, "run_times": {"this_property": ["r²SCAN single point with band energies, 2 runs (9 atoms, 396 k-points): 54 s (bands at 56 k-points) and 73 s (bands at 120 k-points) on 4 vCPUs (Intel Xeon).", "r²SCAN single point with band energies, 3 runs (9 atoms, 396 k-points): from 18 s to 36 s (both of those: bands at 320 k-points) on 16 vCPUs (Intel Xeon), summing to 78 s.", "BoltzTraP2, band interpolation and Boltzmann transport, 3 runs (9 atoms): from 4 s (5 bands, 56 irreducible k-points) to 4 s (6 bands, 294 irreducible k-points) on 4 vCPUs (AMD EPYC), summing to 12 s.", "Together these used 30 vCPU-minutes."]}}